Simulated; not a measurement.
{"formula": "BaGa2Sb2O7", "space_group": "R32", "property": "elastic stiffness", "method": {"name": "r²SCAN, from the stresses under small strains with the atoms relaxed, at 0 K", "program": "dft", "known_error": "In our tests of r²SCAN on semiconductors and insulators without moments, the bulk modulus was typically 6% from the measured one (167 crystals), and the shear modulus 4%, mostly too high (57)."}, "notes": ["The values leave out spin–orbit coupling.", "The remaining notes are on the crystal's structure and ground state.", "The gap in r²SCAN is typically 20 to 30% too narrow, by our tests."], "caution": "Some of these results are doubtful; see the notes after them.", "structure": {"cell": {"a": 5.519, "c": 24.686}, "sites": [["Ba", "3a", 0, 0, 0], ["Ga", "6c", 0, 0, 0.4275], ["Sb", "6c", 0, 0, 0.2226], ["O", "3b", 0, 0, 0.5], ["O", "18f", 0.0091, 0.6052, 0.9324]], "relaxed_in": "r²SCAN", "starting_structure": "a calculated one, made by putting other elements into a structure from the Materials Project or the Crystallography Open Database and relaxing it with the learned potential PET-OMat"}, "values": {"bulk_modulus_GPa": null, "shear_modulus_GPa": null, "young_modulus_GPa": null, "poisson_ratio": null, "elastically_stable": null, "elastic_constants_GPa": null, "density_g_per_cm3": 4.84}, "ground_state": {"method": "r²SCAN", "program": "dft", "energy_above_hull_meV_per_atom": 9, "magnetic_order": "none"}, "notes_on_the_results": {"notes": ["A strain of about 1% moves atoms by up to 0.19 Å, too far for the stresses to be taken as linear in it, so there are no reliable elastic constants. The crystal is very soft along that motion, or unstable. Atoms of the site O1, counting that element's sites in the structure's order, move furthest, one of them roughly along [110], under the strain ε₃ = −1%, ε₄ = −0.8%, ε₅ = +1.3% (x along a and y in the plane of a and b).", "A linear fit to the stresses all the same gives, in GPa, C₁₁ = 101, C₁₂ = 64.2, C₁₃ = 27.0, C₃₃ = 66.9, C₄₄ = 9.4, C₁₄ = 8.9 (atoms relaxed under strains of about 1%, x along a and y in the plane of a and b). Hill's mean of those gives a bulk modulus of 53.2 GPa and a shear modulus of 12.7 GPa. These numbers may be far off, and don't count as results."]}, "run_times": {"this_property": ["r²SCAN relaxation in a fixed cell for the elastic constants, 4 runs (12 atoms, 108 k-points): from 23 s to 30 s (both of those: 7 steps) on 16 vCPUs (AMD EPYC), summing to 1.7 min."]}}